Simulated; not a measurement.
{"formula": "KHgPuSe3", "space_group": "Cmcm", "property": "orbital make-up of the electronic states", "method": {"name": "r²SCAN+rVV10, with Löwdin's projections of the states", "program": "our DFT code", "known_error": "In our tests on 61 crystals, our DFT code and VASP agreed within 0.05 eV on a centre and 1 point on a share nine times in ten, but another choice of orbitals often changes a share by 10 to 60% of itself, and typically moves a centre by 0.1 eV, or by 0.3 for an early metal's d and 0.7 for a metal's p."}, "notes": ["Our DFT code projects the states on free atoms' orbitals, made orthogonal by Löwdin's method, and our own script averages over energy, so counts and shares are approximate.", "A shell's centre is the mean energy of the middle 80% of its filled states, over all its element's atoms, and its marks are the means around their 10% and 90% points. Its count includes its share of the bonds, so a formally empty shell has one too.", "Energies are from the valence-band top, and states are counted down to −12 eV, or −17 for K 3p, Hg 5d, Pu 6d and Se 4p. A shell may have gaps between its marks, so its centre is a mean and needn't be a level. Weight in a distant band can pull a mark far out, and the centre too.", "In reality the 5f states of Pu are much changed by spin–orbit coupling and by correlation, which are left out, so their figures are only a rough guide.", "The shares of the highest filled and the lowest empty state are means over any states that are degenerate with them. Those within 0.3 eV can differ, since a flatter band nearby can outweigh that state.", "The rest of the states lies in shells that aren't named, such as most elements' outer s, or in no orbital, as between the atoms. Most metals' empty p shells aren't projected on, so their neighbours' counts and shares take in part of that weight.", "The d shell of Pu is wide enough to take in part of the neighbours' states, so its weight in the filled states can be too high.", "These states are calculated without spin–orbit coupling, which would split Hg 5d and Se 4p.", "The remaining notes are on the crystal's structure and ground state.", "A partly filled 5f shell has several states in r²SCAN, and a calculation can end in one that is up to 0.1 eV per atom above the lowest, with another gap and another ranking of the magnetic orders.", "r²SCAN puts the filled 5f levels of plutonium too high and the empty ones too low, so the real gap may be much wider than r²SCAN's.", "r²SCAN+rVV10 can choose the wrong magnetic order, or give one to a crystal that really has none."], "caution": "The crystal's structure or ground state is in some doubt; see the notes after the results.", "values": {"filled_shells": {"K 3p": {"electrons_per_atom": 6.0, "centre_eV": -14.41, "lower_mark_eV": -14.5, "upper_mark_eV": -14.3}, "Hg 5d": {"electrons_per_atom": 9.9, "centre_eV": -7.69, "lower_mark_eV": -7.9, "upper_mark_eV": -6.8}, "Pu 6d": {"electrons_per_atom": 2.1, "centre_eV": null, "lower_mark_eV": null, "upper_mark_eV": -2.1}, "Pu 5f": {"electrons_per_atom": 5.4, "centre_eV": -0.78, "lower_mark_eV": -2.0, "upper_mark_eV": -0.2}, "Se 4p": {"electrons_per_atom": 4.7, "centre_eV": -2.64, "lower_mark_eV": -4.9, "upper_mark_eV": -1.5}}, "shares_within_0.3_eV_of_the_valence_band_top_percent": {"Pu 5f": 94, "Se 4p": 5, "the rest": 1}, "shares_within_0.3_eV_of_the_conduction_band_bottom_percent": {"Pu 5f": 86, "Se 4p": 8, "Pu 6d": 2, "the rest": 3}, "shares_of_the_highest_filled_state_percent": {"Pu 5f": 59, "Se 4p": 38, "Hg 5d": 1, "the rest": 2}, "shares_of_the_lowest_empty_state_percent": {"Pu 5f": 92, "Se 4p": 5, "the rest": 3}, "other_spins_edge_below_the_valence_band_top_eV": 1.13, "other_spins_edge_above_the_conduction_band_bottom_eV": 0.13, "top_and_bottom_have_opposite_spins": false}, "structure": {"cell": {"a": 4.28, "b": 14.496, "c": 11.145}, "sites": [["K", "4c", 0, 0.2518, 0.25], ["Hg", "4c", 0, 0.5439, 0.25], ["Pu", "4a", 0, 0, 0], ["Se", "4c", 0, 0.9255, 0.25], ["Se", "8f", 0, 0.3653, 0.5494]], "relaxed_in": "r²SCAN+rVV10", "starting_structure": "a calculated one from the Alexandria database"}, "ground_state": {"method": "r²SCAN+rVV10", "program": "our DFT code", "energy_above_hull_meV_per_atom": 14, "magnetic_order": "ferromagnetic", "kind_of_order_is_decided_in_this_method": false}, "notes_on_the_results": {"notes": ["Part of Pu 6d lies far down, among the s bands, which pull its lower mark down to −13.1 eV, and can pull its centre too, which comes out at −4.86 eV, so neither is given as a value.", "The highest energy at which K 3p holds most of the states is −14.34 eV, and the next band begins 0.50 eV above that.", "The remaining notes are on the crystal's structure and ground state.", "The ground state's moments on plutonium are the spins alone, without the orbital moments that spin–orbit coupling brings. The real moments on plutonium, and their order, may be quite different, or they may vanish.", "The magnetic order is undecided, since the lowest states are too close to rank with confidence.", "The gap depends on the order: in r²SCAN+rVV10 and on the same k-points, another state, with opposed spins and no net moment, has a gap that is 0.06 eV wider."]}, "run_times": {"this_property": ["Our DFT code, r²SCAN+rVV10 single point with density of states (12 atoms, 147 k-points, 980-point k-mesh for the density of states, spin-polarised): 3.2 min on 16 vCPUs (Intel Xeon)."]}}